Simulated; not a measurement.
{"formula": "RbFeCl3", "space_group": "C2/c", "property": "orbital make-up of the electronic states", "method": {"name": "r²SCAN+U (U = 2.5 eV on Fe), with Löwdin's projections of the states", "program": "our DFT code", "known_error": "In our tests on eleven compounds of Cr to Ni, VASP's U, which acts on other orbitals than our DFT code's, gave the d states 1 to 9 points more of the valence edge, in one made the lowest empty state another band's, and moved the d states' centre up by up to 0.4 eV and the anion's p down by up to 0.6 in the five where those were compared, while another choice of orbitals often changes a share by 10 to 60% of itself."}, "notes": ["Our DFT code projects the states on free atoms' orbitals, made orthogonal by Löwdin's method, and our own script averages over energy, so counts and shares are approximate.", "A shell's centre is the mean energy of the middle 80% of its filled states, over all its element's atoms, and its marks are the means around their 10% and 90% points. Its count includes its share of the bonds, so a formally empty shell has one too.", "Energies are from the valence-band top, and states are counted down to −12 eV, or −17 for Rb 4p and Cl 3p. A shell may have gaps between its marks, so its centre is a mean and needn't be a level. Weight in a distant band can pull a mark far out, and the centre too.", "The U lowers the filled states of the shell that it acts on and raises the empty ones, so these figures depend on its size.", "The shares of the highest filled and the lowest empty state are means over any states that are degenerate with them. Those within 0.3 eV can differ, since a flatter band nearby can outweigh that state.", "The rest of the states lies in shells that aren't named, such as most elements' outer s, or in no orbital, as between the atoms. Most metals' empty p shells aren't projected on, so their neighbours' counts and shares take in part of that weight.", "These states are calculated without spin–orbit coupling, which would split Rb 4p.", "The remaining notes are on the crystal's structure and ground state.", "In our tests on five chlorides and bromides, the gap in r²SCAN with a U was up to 1.5 eV too narrow.", "r²SCAN+U can choose the wrong magnetic order, or give one to a crystal that really has none.", "With a U, an order of the d orbitals can distort a crystal far more than it really does."], "caution": "The crystal's structure or ground state is in some doubt; see the notes after the results.", "structure": {"cell": {"a": 7.06, "b": 12.34, "c": 6.044, "beta": 92.22}, "sites": [["Rb", "4e", 0, 0.3307, 0.25], ["Fe", "4a", 0, 0, 0], ["Cl", "4e", 0, 0.838, 0.25], ["Cl", "8f", 0.2425, 0.0796, 0.2731]], "relaxed_in": "r²SCAN+U (U = 2.5 eV on Fe)", "starting_structure": "a calculated one from the Materials Cloud three-dimensional crystals database, as copied in the data set Massive Atomic Diversity"}, "values": {"filled_shells": {"Rb 4p": {"electrons_per_atom": 6.0, "centre_eV": -9.93, "lower_mark_eV": -10.0, "upper_mark_eV": -9.9}, "Fe 3d": {"electrons_per_atom": 6.2, "centre_eV": -3.66, "lower_mark_eV": -5.3, "upper_mark_eV": -0.5}, "Cl 3p": {"electrons_per_atom": 5.7, "centre_eV": -2.62, "lower_mark_eV": -4.4, "upper_mark_eV": -1.3}}, "shares_within_0.3_eV_of_the_valence_band_top_percent": {"Fe 3d": 87, "Cl 3p": 13, "the rest": 1}, "shares_within_0.3_eV_of_the_conduction_band_bottom_percent": {"Fe 3d": 92, "Cl 3p": 5, "the rest": 3}, "shares_of_the_highest_filled_state_percent": {"Fe 3d": 86, "Cl 3p": 13, "the rest": 1}, "shares_of_the_lowest_empty_state_percent": {"Fe 3d": 91, "Cl 3p": 5, "the rest": 4}}, "ground_state": {"method": "r²SCAN+U", "program": "our DFT code", "energy_above_hull_meV_per_atom": 0, "magnetic_order": "antiferromagnetic"}, "notes_on_the_results": {"notes": ["The highest energy at which Rb 4p holds most of the states is −9.86 eV, and the next band begins 4.35 eV above that.", "The remaining notes are on the crystal's structure and ground state.", "The crystal's relaxation began in space group P6_3/mmc with 10 atoms in the primitive cell, and didn't keep that symmetry.", "The electrons with a U may settle in several states, and this is the lowest that a search found in this cell."]}, "run_times": {"this_property": ["Our DFT code, r²SCAN+U single point with density of states (20 atoms, 36 k-points, 441-point k-mesh for the density of states, spin-polarised): 3.5 min on 16 vCPUs (AMD EPYC)."]}}